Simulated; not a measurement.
{"formula": "MgSc6S8", "space_group": "Fm-3m", "property": "band gap", "method": {"name": "HSE06, without phonons or spin–orbit coupling", "program": "dft", "known_error": "In our tests HSE06 closed several narrow gaps, of up to 0.3 eV, and an optical one of 0.75 eV. A zero can also be false where the real crystal has a lower symmetry."}, "notes": ["The calculation keeps the crystal's symmetry, so it could miss a gap that needs orbitals or charges to order, or atoms to pair."], "structure": {"cell": {"a": 10.389}, "sites": [["Mg", "4a", 0, 0, 0], ["Sc", "24d", 0, 0.25, 0.25], ["S", "8c", 0.25, 0.25, 0.25], ["S", "24e", 0.2476, 0, 0]], "relaxed_in": "r²SCAN", "starting_structure": "a calculated one from the Alexandria database"}, "values": {"band_gap_eV": 0.0}, "ground_state": {"method": "r²SCAN", "program": "dft", "energy_above_hull_meV_per_atom": 15, "band_gap_eV": 0.0, "magnetic_order": "none"}, "run_times": {"this_property": ["HSE06 single point with band energies (15 atoms, 4×4×4 k-mesh, bands at 3 k-points): 25 s on 16 vCPUs (AMD EPYC)."]}}